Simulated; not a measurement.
{"formula": "Mg2InTaO6", "space_group": "R3", "property": "surface energy and band edges", "of": {"face": "(0 1 -1 2)", "terminations": ["O, with O at 0.19 Å and 2 Mg at 0.45 Å beneath it as cut", "2 O, with InTa at 0.35 Å beneath it as cut"]}, "method": {"name": "r²SCAN on a slab", "program": "dft"}, "notes": ["The cut breaks 6.8 Mg–O (2.01 to 2.07 Å), 3.4 In–O (2.09 Å) and 3.4 Ta–O (1.94 Å) bonds per nm², for the two new faces together.", "The slab's two sides differ, so its energy and stress are their means, and any pair of numbers is in the order of the terminations.", "The slab is bare and stoichiometric. A learned potential (PET-OMat) chose its cut.", "The values leave out spin–orbit coupling.", "The remaining notes are on the crystal's structure and ground state.", "In a wide-gap oxide of Ti, V, Nb, Ta, Mo or W, the gap in r²SCAN is typically 0 to 15% below the measured edge of absorption, by our tests."], "caution": "Some of these results are doubtful; see the notes after them.", "structure": {"cell": {"a": 5.241, "c": 14.131}, "sites": [["Mg", "3a", 0, 0, 0], ["Mg", "3a", 0, 0, 0.5003], ["In", "3a", 0, 0, 0.2135], ["Ta", "3a", 0, 0, 0.7071], ["O", "9b", 0.009, 0.7143, 0.6087], ["O", "9b", 0.0275, 0.3421, 0.7699]], "relaxed_in": "r²SCAN", "starting_structure": "a calculated one, made by putting other elements into a structure from the Materials Project or the Crystallography Open Database and relaxing it with the learned potential PET-OMat", "slab": {"atoms": 50, "thickness_A": 19.1, "surface_cell": {"a": 5.24, "b": 5.6, "gamma": 90.0}}}, "values": {"mean_surface_energy_J_per_m2": null, "ionisation_energy_eV": null, "electron_affinity_eV": null}, "ground_state": {"method": "r²SCAN", "program": "dft", "energy_above_hull_meV_per_atom": 21, "magnetic_order": "none"}, "notes_on_the_results": {"notes": ["As cut, the slab has an electric field inside, from a polar cut or from charge that passes between its sides, and it wasn't relaxed. Another termination of this face needn't have one. Such a field tilts a slab's levels, and makes its energy depend on its thickness. So its figures are unreliable, and none is given as a value."], "on_the_method": {"known_error": "None applies, since it gives no value."}}, "run_times": {"this_property": ["The learned potential PET-OMat, first guess at the structure, which DFT may not use (10 atoms): 10 s on 4 vCPUs (AMD EPYC).", "The learned potential PET-OMat, screening and relaxations of candidate slabs, 6 runs (at most 128 atoms): from 86 s (1 face) to 8.8 min (14 faces) on 16 vCPUs, summing to 20 min.", "r²SCAN single point, 19 runs: from 14 s (40 atoms, 12 k-points, cell with vacuum) to 5.6 min (90 atoms, 55 k-points, cell with vacuum) on 16 vCPUs, summing to 25 min.", "r²SCAN single point, 8 runs: from 6 s (10 atoms, 108 k-points) to 25 s (20 atoms, 63 k-points) on 4 vCPUs (AMD EPYC), summing to 89 s.", "r²SCAN relaxation in a fixed cell, 2 runs (9 k-points, cell with vacuum, 6 steps): 23 s (40 atoms) and 32 s (60 atoms) on 16 vCPUs (AMD EPYC).", "r²SCAN single point with band energies (60 atoms, 12 k-points, bands at 29 k-points, cell with vacuum): 57 s on 16 vCPUs (AMD EPYC).", "r²SCAN single point with band energies (10 atoms, 4×4×4 k-mesh, bands at 1 k-point): 5 s on 4 vCPUs (AMD EPYC).", "HSE06 single point with band energies (10 atoms, 4×4×4 k-mesh, bands at 3 k-points): 16 s on 16 vCPUs (AMD EPYC).", "HSE06 single point (40 atoms, 6 k-points, cell with vacuum): 70 s on 16 vCPUs (Intel Xeon).", "Together these used 13 vCPU-hours.", "These runs were for 7 cuts of its faces together."]}}